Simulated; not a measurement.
{"formula": "C10H18CuN6S2", "space_group": "P-1", "property": "orbital make-up of the electronic states", "method": {"name": "r²SCAN+rVV10, with Löwdin's projections of the states", "program": "our DFT code", "known_error": "In our tests on 61 crystals, our DFT code and VASP agreed within 0.05 eV on a centre and 1 point on a share nine times in ten, but another choice of orbitals often changes a share by 10 to 60% of itself, and typically moves a centre by 0.1 eV, or by 0.3 for an early metal's d and 0.7 for a metal's p."}, "notes": ["Our DFT code projects the states on free atoms' orbitals, made orthogonal by Löwdin's method, and our own script averages over energy, so counts and shares are approximate.", "A shell's centre is the mean energy of the middle 80% of its filled states, over all its element's atoms, and its marks are the means around their 10% and 90% points. Its count includes its share of the bonds, so a formally empty shell has one too.", "What a shell has below the lowest energy that is counted, as in the 2s bands of N, O and F, is left out, so its count can be short.", "Energies are from the valence-band top, and states are counted down to −12 eV. A shell may have gaps between its marks, so its centre is a mean and needn't be a level. Weight in a distant band can pull a mark far out, and the centre too.", "The shares of the highest filled and the lowest empty state are means over any states that are degenerate with them. Those within 0.3 eV can differ, since a flatter band nearby can outweigh that state.", "The rest of the states lies in shells that aren't named, such as most elements' outer s, or in no orbital, as between the atoms. Most metals' empty p shells aren't projected on, so their neighbours' counts and shares take in part of that weight.", "The remaining notes are on the crystal's structure and ground state.", "Without a U, the gap in r²SCAN+rVV10 of a compound with moments on an open d shell can be several times too narrow.", "r²SCAN+rVV10 can choose the wrong magnetic order, or give one to a crystal that really has none."], "caution": "The crystal's structure or ground state is in some doubt; see the notes after the results.", "structure": {"cell": {"a": 7.214, "b": 8.339, "c": 11.681, "alpha": 103.61, "beta": 98.27, "gamma": 88.81}, "sites": [["Cu", "2i", 0.2179, 0.4231, 0.1152], ["C", "2i", -0.0034, 0.9971, 0.7307], ["C", "2i", 0.1143, 0.216, 0.6476], ["C", "2i", 0.1332, 0.2583, 0.8602], ["C", "2i", 0.2657, 0.549, 0.5644], ["C", "2i", 0.3071, 0.5938, 0.3688], ["C", "2i", 0.3069, 0.6497, 0.9923], ["C", "2i", 0.318, 0.7355, 0.8956], ["C", "2i", 0.3542, 0.7319, 0.118], ["C", "2i", 0.3966, 0.8113, 0.5446], ["C", "2i", 0.4365, 0.901, 0.1553], ["N", "2i", 0.0838, 0.1581, 0.7517], ["N", "2i", 0.1997, 0.4063, 0.8618], ["N", "2i", 0.2507, 0.4969, 0.9727], ["N", "2i", 0.3183, 0.6448, 0.1916], ["N", "2i", 0.3327, 0.6433, 0.4886], ["N", "2i", 0.3511, 0.7031, 0.3103], ["H", "2i", 0.0153, 0.0336, 0.1851], ["H", "2i", 0.0484, 0.128, 0.5685], ["H", "2i", 0.053, 0.3373, 0.6508], ["H", "2i", 0.0804, 0.9027, 0.6802], ["H", "2i", 0.1435, 0.0033, 0.3201], ["H", "2i", 0.1277, 0.5909, 0.5875], ["H", "2i", 0.255, 0.4195, 0.5185], ["H", "2i", 0.2644, 0.2264, 0.6442], ["H", "2i", 0.2125, 0.683, 0.82], ["H", "2i", 0.295, 0.8673, 0.9263], ["H", "2i", 0.2931, 0.9014, 0.5226], ["H", "2i", 0.3338, 0.992, 0.1338], ["H", "2i", 0.3647, 0.563, 0.646], ["H", "2i", 0.4215, 0.8233, 0.6403], ["H", "2i", 0.4462, 0.0906, 0.8928], ["H", "2i", 0.456, 0.7193, 0.8653], ["H", "2i", 0.4838, 0.9312, 0.2506], ["H", "2i", 0.4732, 0.1621, 0.4851], ["S", "2i", 0.1112, 0.1879, 0.9883], ["S", "2i", 0.2216, 0.3924, 0.3005]], "relaxed_in": "r²SCAN+rVV10", "starting_structure": "a measured one from the Crystallography Open Database"}, "values": {"filled_shells": {"Cu 3d": {"electrons_per_atom": 9.4, "centre_eV": -3.03, "lower_mark_eV": -4.7, "upper_mark_eV": -1.7}, "C 2p": {"electrons_per_atom": 2.8, "centre_eV": -6.36, "lower_mark_eV": -9.1, "upper_mark_eV": -3.8}, "N 2p": {"electrons_per_atom": 3.2, "centre_eV": -5.45, "lower_mark_eV": -9.4, "upper_mark_eV": -1.1}, "H 1s": {"electrons_per_atom": 0.6, "centre_eV": -6.26, "lower_mark_eV": -9.1, "upper_mark_eV": -4.1}, "S 3p": {"electrons_per_atom": 4.5, "centre_eV": -2.8, "lower_mark_eV": -6.5, "upper_mark_eV": -0.9}}, "shares_within_0.3_eV_of_the_valence_band_top_percent": {"N 2p": 40, "S 3p": 26, "Cu 3d": 15, "C 2p": 10, "H 1s": 2, "the rest": 7}, "shares_within_0.3_eV_of_the_conduction_band_bottom_percent": {"Cu 3d": 39, "S 3p": 23, "N 2p": 19, "C 2p": 6, "H 1s": 1, "the rest": 11}, "shares_of_the_highest_filled_state_percent": {"S 3p": 36, "Cu 3d": 24, "N 2p": 23, "C 2p": 6, "H 1s": 1, "the rest": 11}, "shares_of_the_lowest_empty_state_percent": {"Cu 3d": 38, "S 3p": 21, "N 2p": 20, "C 2p": 8, "H 1s": 2, "the rest": 11}, "other_spins_edge_below_the_valence_band_top_eV": 0.11, "other_spins_edge_above_the_conduction_band_bottom_eV": 0.31, "top_and_bottom_have_opposite_spins": true}, "ground_state": {"method": "r²SCAN+rVV10", "program": "our DFT code", "energy_above_hull_meV_per_atom": 211, "magnetic_order": "ferromagnetic", "kind_of_order_is_decided_in_this_method": false}, "notes_on_the_results": {"notes": ["The remaining notes are on the crystal's structure and ground state.", "Its volume ends 6% smaller than in the measured structure from which it began. The calculation leaves out thermal and zero-point expansion.", "The magnetic order is undecided, since the lowest states are too close to rank with confidence."]}, "run_times": {"this_property": ["Our DFT code, r²SCAN+rVV10 single point with density of states (74 atoms, 36 k-points, 280-point k-mesh for the density of states, spin-polarised): 6.1 min on 16 vCPUs (AMD EPYC)."]}}